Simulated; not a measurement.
{"formula": "KLi2SnF8", "space_group": "P-1", "property": "Bader charges", "method": {"name": "r²SCAN, with Bader's analysis of the density", "program": "our DFT code", "known_error": "In our tests on over 100 crystals, our DFT code's and VASP's mean charges of an element differed by 0.01 e in the median, and by about 0.3 e at most, in perchlorates, where our DFT code's match a calculation with all the electrons."}, "notes": ["Sites are numbered by element in the order of the structure's list, and are given only where an element's atoms differ by 0.05 e or more.", "A Bader charge is not an oxidation state: in a salt it's usually smaller, and in an alloy it also counts how the atoms share the space.", "Our own script averages the atoms' charges, and gives any maximum of the density on a bond between two like atoms of a non-metal or metalloid to those atoms.", "The values leave out spin–orbit coupling.", "The remaining notes are on the crystal's structure and ground state.", "Where the moments lie on non-metals, the gap in r²SCAN can be far narrower than a hybrid functional's.", "r²SCAN can choose the wrong magnetic order, or give one to a crystal that really has none."], "caution": "The crystal's structure or ground state is in some doubt; see the notes after the results.", "values": {"mean_charges_e": {"K": 0.92, "Li": 0.92, "Sn": 2.85, "F": -0.7}, "charges_of_unlike_sites_e": {"F1": -0.78, "F2": -0.78, "F3": -0.79, "F4": -0.46}, "mean_basin_volumes_Å3": {"K": 19.7, "Li": 3.2, "Sn": 9.2, "F": 15.7}}, "structure": {"cell": {"a": 4.688, "b": 4.688, "c": 7.558, "alpha": 92.34, "beta": 92.19, "gamma": 91.71}, "sites": [["K", "1a", 0, 0, 0], ["Li", "2i", 0.4765, 0.5065, 0.304], ["Sn", "1b", 0, 0, 0.5], ["F", "2i", 0.2169, 0.177, 0.3137], ["F", "2i", 0.2227, 0.2022, 0.6963], ["F", "2i", 0.2777, 0.6891, 0.5035], ["F", "2i", 0.33, 0.5513, 0.0625]], "relaxed_in": "r²SCAN", "starting_structure": "a calculated one from the Alexandria database"}, "ground_state": {"method": "r²SCAN", "program": "our DFT code", "energy_above_hull_meV_per_atom": 50, "magnetic_order": "ferromagnetic", "kind_of_order_is_decided_in_this_method": false}, "notes_on_the_results": {"notes": ["The basins leave out 3% of the cell, where the density is under 0.001 electrons per bohr³.", "The remaining notes are on the crystal's structure and ground state.", "The magnetic order is undecided, since the lowest states are too close to rank with confidence.", "The gap depends on the order: in r²SCAN and on the same k-points, another state, with opposed spins and no net moment, has a gap that is 0.05 eV wider."]}, "run_times": {"this_property": ["Our DFT code, r²SCAN single point with Bader charges (12 atoms, 224 k-points, spin-polarised): 30 s on 16 vCPUs (Intel Xeon)."]}}